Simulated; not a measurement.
{"formula": "LaCoSi3", "space_group": "Cmmm", "property": "plasma frequency and Fermi velocity", "method": {"name": "r²SCAN", "program": "The DFT code and BoltzTraP2 26.3.1", "known_error": "In our tests on 28 metals, its plasma frequencies missed the measured ones by 13% in the median and were mostly too high, most of all in the magnets Fe and FeSn, at 1.7 and 2.6 times the measured."}, "notes": ["BoltzTraP2 interpolated the bands from 3224 irreducible k-points. The sums over the Fermi surface are at 300 K, without spin–orbit coupling. The plasma frequency is Drude's, unscreened. All electrons are taken to have one mean free path λ, which isn't calculated. Correlations that make electrons heavier are left out.", "These are the figures of the magnetic order that is given, and can change much with that order.", "The remaining notes are on the crystal's structure and ground state.", "r²SCAN puts the magnetic metals Cr, Fe and Co too low in energy beside many of their compounds, so one that has been made can seem unstable, most of all where that element is among its competing phases."], "caution": "The crystal's structure or ground state is in some doubt; see the notes after the results.", "structure": {"cell": {"a": 4.057, "b": 21.3, "c": 4.145}, "sites": [["La", "4i", 0, 0.1677, 0], ["Co", "4j", 0, 0.3949, 0.5], ["Si", "4i", 0, 0.4447, 0], ["Si", "4j", 0, 0.0555, 0.5], ["Si", "4j", 0, 0.2847, 0.5]], "relaxed_in": "r²SCAN", "starting_structure": "a guess, made by putting other elements into a structure that a learned potential had relaxed, and scaling its cell"}, "values": {"plasma_frequency_eV": 2.76, "rms_fermi_velocity_1e5_m_per_s": 3.43, "resistivity_times_mean_free_path_1e-16_ohm_m2": 24.0, "lowest_plasma_frequency_eV": 2.06, "highest_plasma_frequency_eV": 3.2, "resistivity_times_mean_free_path_along_best_axis_1e-16_ohm_m2": 19.2, "resistivity_times_mean_free_path_along_worst_axis_1e-16_ohm_m2": 33.8}, "ground_state": {"method": "r²SCAN", "program": "dft", "energy_above_hull_meV_per_atom": 102, "magnetic_order": "antiferromagnetic", "kind_of_order_is_decided_in_this_method": false}, "notes_on_the_results": {"notes": ["The plasma frequency is 3.20 eV along c, 2.89 along a and 2.06 along b, with a root mean square of 2.76. On their own k-mesh, these sums have 0.44 states per eV and atom at the Fermi level.", "The resistivity times λ is 19.2 × 10⁻¹⁶ Ω m² along c, 23.1 along a and 33.8 along b, with a harmonic mean of 24.0.", "The remaining notes are on the crystal's structure and ground state.", "The crystal lies 102 meV per atom above another structure of this formula, one from the Materials Project in space group I4mm.", "The magnetic order is undecided, since the lowest states are too close to rank with confidence. DFT often gives a metal weak moments that the real one lacks, so this one's may not be real."]}, "run_times": {"this_property": ["r²SCAN single point with band energies, 17 runs (20 atoms, 240 k-points, spin-polarised): from 24 s (bands at 64 k-points) to 4.7 min (bands at 320 k-points) on 16 vCPUs, summing to 23 min.", "BoltzTraP2, band interpolation and Boltzmann transport, 4 runs (20 atoms): from 3 s (20 bands, 64 irreducible k-points) to 9 s (22 bands, 1,176 irreducible k-points) on 4 vCPUs (Intel Xeon), summing to 20 s.", "BoltzTraP2, band interpolation and Boltzmann transport (20 atoms, 22 bands, 3,224 irreducible k-points): 31 s on 32 vCPUs (Intel Xeon).", "Together these used 6.5 vCPU-hours."]}}